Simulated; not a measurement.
{"formula": "Rb2SrZn2Se4", "space_group": "C2/m", "property": "effective masses", "method": {"name": "r²SCAN+rVV10 without spin–orbit coupling or phonons, as the bare bands' conductivity masses, averaged over each edge's carriers at 300 K", "program": "The DFT code and BoltzTraP2 26.3.1", "known_error": "In our tests against HSE06 with spin–orbit coupling, r²SCAN's mean masses were 8% off for the electrons of 12 semiconductors and 13% off for the holes of nine, which were mostly too light."}, "notes": ["A carrier's mass is the harmonic mean over directions.", "The distance to the next band is the least at one k-point, among the states within 0.1 eV of the edge.", "Coordinates of k are in the reciprocal axes of the conventional cell.", "The remaining notes are on the crystal's structure and ground state.", "The gap in r²SCAN+rVV10 is typically 20 to 30% too narrow, by our tests."], "values": {"electron_mass_mₑ": 0.25, "electron_masses_by_direction_mₑ": {"along b": 0.21, "at 10° from [10−1]": 0.27, "at 28° from [101]": 0.29}, "electron_density_of_states_mass_mₑ": 0.25, "effective_density_of_conduction_states_at_300_K_per_cm3": 3.1e+18, "conduction_bottom_at": "Γ", "distance_to_the_next_conduction_band_eV": 0.43, "hole_mass_mₑ": 0.95, "hole_masses_by_direction_mₑ": {"along b": 0.35, "normal to the ab plane": 4.6, "along a": 12}, "hole_density_of_states_mass_mₑ": 2.0, "effective_density_of_valence_states_at_300_K_per_cm3": 7.2e+19, "valence_top_at": "zone-boundary point k = (1, 0, −0.5)", "distance_to_the_next_valence_band_eV": 0.11}, "structure": {"cell": {"a": 16.198, "b": 4.202, "c": 8.162, "beta": 110.4}, "sites": [["Rb", "4i", 0.1271, 0, 0.545], ["Sr", "2a", 0, 0, 0], ["Zn", "4i", 0.3279, 0, 0.028], ["Se", "4i", 0.2086, 0, 0.1643], ["Se", "4i", 0.4723, 0, 0.244]], "relaxed_in": "r²SCAN+rVV10", "starting_structure": "a calculated one from the Alexandria database"}, "ground_state": {"method": "r²SCAN+rVV10", "program": "dft", "energy_above_hull_meV_per_atom": 18, "magnetic_order": "none"}, "run_times": {"this_property": ["r²SCAN+rVV10 single point with band energies, 6 runs (9 atoms, 36 k-points): from 5 s (bands at 183 k-points) to 14 s (bands at 320 k-points) on 16 vCPUs, summing to 58 s.", "BoltzTraP2, band interpolation and Boltzmann transport (9 atoms, 4 bands, 696 irreducible k-points): 24 s on 4 vCPUs (AMD EPYC).", "Together these used 17 vCPU-minutes."]}}